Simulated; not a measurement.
{"formula": "Ni2V2O7", "space_group": "P2_1/c", "property": "orbital make-up of the electronic states", "method": {"name": "r²SCAN+U (U = 2.4 eV on Ni and 1 eV on V), with Löwdin's projections of the states", "program": "our DFT code", "known_error": "In our tests on eleven compounds of Cr to Ni, VASP's U, which acts on other orbitals than our DFT code's, gave the d states 1 to 9 points more of the valence edge, in one made the lowest empty state another band's, and moved the d states' centre up by up to 0.4 eV and the anion's p down by up to 0.6 in the five where those were compared, while another choice of orbitals often changes a share by 10 to 60% of itself."}, "notes": ["Our DFT code projects the states on free atoms' orbitals, made orthogonal by Löwdin's method, and our own script averages over energy, so counts and shares are approximate.", "A shell's centre is the mean energy of the middle 80% of its filled states, over all its element's atoms, and its marks are the means around their 10% and 90% points. Its count includes its share of the bonds, so a formally empty shell has one too.", "What a shell has below the lowest energy that is counted, as in the 2s bands of N, O and F, is left out, so its count can be short.", "Energies are from the valence-band top, and states are counted down to −12 eV. A shell may have gaps between its marks, so its centre is a mean and needn't be a level. Weight in a distant band can pull a mark far out, and the centre too.", "The U lowers the filled states of the shell that it acts on and raises the empty ones, so these figures depend on its size.", "The shares of the highest filled and the lowest empty state are means over any states that are degenerate with them. Those within 0.3 eV can differ, since a flatter band nearby can outweigh that state.", "The rest of the states lies in shells that aren't named, such as most elements' outer s, or in no orbital, as between the atoms. Most metals' empty p shells aren't projected on, so their neighbours' counts and shares take in part of that weight.", "The remaining notes are on the crystal's structure and ground state.", "In our tests on oxides of divalent Mn or Ni, the gap in r²SCAN with a U was mostly too narrow, by up to 1.8 eV.", "r²SCAN+U can choose the wrong magnetic order, or give one to a crystal that really has none."], "caution": "The crystal's structure or ground state is in some doubt; see the notes after the results.", "structure": {"cell": {"a": 6.533, "b": 8.295, "c": 9.36, "beta": 99.97}, "sites": [["Ni", "4e", 0.1464, 0.1215, 0.4633], ["Ni", "4e", 0.3035, 0.1127, 0.1792], ["V", "4e", 0.1942, 0.0191, 0.8128], ["V", "4e", 0.3621, 0.7404, 0.0314], ["O", "4e", 0.0282, 0.0836, 0.2477], ["O", "4e", 0.1466, 0.6206, 0.9932], ["O", "4e", 0.1692, 0.1308, 0.9599], ["O", "4e", 0.2558, 0.1416, 0.6813], ["O", "4e", 0.3207, 0.6257, 0.6519], ["O", "4e", 0.3962, 0.6305, 0.3762], ["O", "4e", 0.4272, 0.1261, 0.3949]], "relaxed_in": "r²SCAN+U (U = 2.4 eV on Ni and 1 eV on V)", "starting_structure": "a measured one from the Crystallography Open Database"}, "values": {"filled_shells": {"Ni 3d": {"electrons_per_atom": 8.1, "centre_eV": -2.47, "lower_mark_eV": -5.2, "upper_mark_eV": -0.7}, "V 3d": {"electrons_per_atom": 2.9, "centre_eV": -3.52, "lower_mark_eV": -5.2, "upper_mark_eV": -1.3}, "O 2p": {"electrons_per_atom": 4.9, "centre_eV": -2.86, "lower_mark_eV": -5.0, "upper_mark_eV": -0.7}}, "shares_within_0.3_eV_of_the_valence_band_top_percent": {"O 2p": 66, "Ni 3d": 27, "V 3d": 4, "the rest": 2}, "shares_within_0.3_eV_of_the_conduction_band_bottom_percent": {"V 3d": 65, "O 2p": 19, "Ni 3d": 11, "the rest": 4}, "shares_of_the_highest_filled_state_percent": {"O 2p": 67, "Ni 3d": 28, "V 3d": 4, "the rest": 2}, "shares_of_the_lowest_empty_state_percent": {"V 3d": 64, "Ni 3d": 18, "O 2p": 15, "the rest": 3}}, "ground_state": {"method": "r²SCAN+U", "program": "our DFT code", "energy_above_hull_meV_per_atom": 0, "magnetic_order": "antiferromagnetic", "kind_of_order_is_decided_in_this_method": false}, "notes_on_the_results": {"notes": ["The remaining notes are on the crystal's structure and ground state.", "The magnetic order is undecided, since the lowest states are too close to rank with confidence."]}, "run_times": {"this_property": ["Our DFT code, r²SCAN+U single point with density of states (44 atoms, 36 k-points, 378-point k-mesh for the density of states, spin-polarised): 7.2 min on 16 vCPUs (AMD EPYC)."]}}